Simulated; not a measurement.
{"formula": "Mg6SnO8", "space_group": "Fm-3m", "property": "point defect", "of": {"defect": "interstitial Sn"}, "method": {"name": "r²SCAN supercell at one k-point, searched from several starting structures in PBEsol, corrected for its size, and set against HSE06's band edges", "program": "VASP 6.6.1, with our DFT code for the band edges and the permittivity, and pydefect 0.10.1 for the correction"}, "notes": ["Each charge's spin was chosen at a k-point that splits degenerate levels, and in PBEsol unless another came close there, so a higher one may be the true one. Only its likeliest places were calculated, so a lower one may have been missed. Only the nearest neighbours are listed, so longer bonds may be left out.", "The remaining notes are on the crystal's structure and ground state.", "The gap in r²SCAN is typically 20 to 30% too narrow, by our tests."], "caution": "Some of these results are doubtful; see the notes after them.", "structure": {"cell": {"a": 8.537}, "sites": [["Mg", "24d", 0, 0.25, 0.25], ["Sn", "4a", 0, 0, 0], ["O", "8c", 0.25, 0.25, 0.25], ["O", "24e", 0.2391, 0, 0]], "relaxed_in": "r²SCAN", "starting_structure": "a guess, made by putting other elements into a known structure and scaling its cell"}, "values": {"stable_charges": null, "transition_levels": null, "formation_energy_with_fermi_level_at_valence_band_top_eV": null, "formation_energy_with_fermi_level_in_mid_gap_eV": null}, "ground_state": {"method": "r²SCAN", "program": "our DFT code", "energy_above_hull_meV_per_atom": 64, "magnetic_order": "none"}, "notes_on_the_results": {"notes": ["Charges from +4 to 0 were calculated, in a supercell of 90 atoms whose images lie 10.5 Å apart. There, at one mean-value k-point, away from Γ, VASP relaxed 19 defect structures with PBEsol, and then, with r²SCAN, the best at each charge that the defect held. A relaxation stops, often at its first step in the second functional, once it is predicted to gain under 4 meV more in the first or 8 meV in the second, and that gain is counted. One that runs out of steps may have up to 50 meV left. The size correction (after Kumagai and Oba) uses a static permittivity of 9.7.", "The band edges are HSE06's, by our DFT code, 5.6 eV apart. Aligned by the mean electrostatic potential, HSE06's valence-band top lies 0.78 eV below r²SCAN's, and its conduction-band bottom 0.13 eV above r²SCAN's, whose gap is 4.66 eV with the supercell's settings. These values leave out spin–orbit coupling, which hardly changes the ground state's gap. Unless it is said below, a deep level stays put while those edges move, so its depth changes by that edge's shift.", "The defect's levels aren't settled, since the perfect crystal itself gains by the distortion that the defect sets off.", "What follows is what came out all the same, and none of it is settled. Started from the distortion around one of the defect's states, the perfect supercell falls by 0.43 eV in PBEsol, and each state's energy may hold a gain of that kind. As the Fermi level rises through the gap, the defect's charge goes from +4 to +3, then +2, then +1, then 0. (+4/+3) lies 2.90 eV above the valence-band top and 2.67 eV below the conduction-band bottom. (+3/+2) lies 3.25 eV above the valence-band top and 2.32 eV below the conduction-band bottom. (+2/+1) lies 4.86 eV above the valence-band top and 0.71 eV below the conduction-band bottom. (+1/0) lies 5.17 eV above the valence-band top and 0.40 eV below the conduction-band bottom.", "At a charge of +2, it has 4 O at 2.09 to 2.28 Å, and 2 Mg atoms have moved 2.9 Å away from it. At a charge of +1, with one unpaired electron and 42% of the atoms' spin on two Sn, it has 4 O at 2.02 to 2.37 Å, and 2 Mg atoms have moved 2.9 to 3.0 Å away from it. At a charge of +3, with one unpaired electron and 71% of the atoms' spin on one Sn and two O, it has 4 O at 2.02 to 2.11 Å, and 2 Mg atoms have moved 2.9 Å away from it. At a charge of +4, it has 4 O at 1.92 to 1.98 Å, and 2 Mg atoms have moved 2.9 Å away from it. At a charge of 0, it has 4 O at 2.06 to 2.34 Å, and 2 Mg atoms have moved 2.9 to 3.0 Å away from it.", "Formation energy, not settled: 1.22 eV with the Fermi level in mid-gap (−9.92 eV at the valence-band top and 6.27 eV at the conduction-band bottom), under the conditions of growth that favour the defect most, with a chemical potential, counted from the element at 0 K, of 0.00 eV for Sn, in equilibrium with elemental Sn. Under the conditions that favour it least, it costs 3.48 eV more. Where the energy is below zero, the defect would form until it had moved the Fermi level. These energies put the crystal 64 meV per atom above its competing phases of other formulas, so it is taken as level with them, which narrows the chemical potentials' range or fixes them.", "At a charge of +3 the defect can capture a hole from the valence-band top, which frees 2.90 eV. Its luminescence isn't settled, since its levels aren't, so these numbers are only for information. The atoms then move, by 2.8 amu^½ Å in mass-weighted distance, and give 1.35 eV to phonons, so the emission peaks at 1.55 eV. Of that relaxation, 0.42 eV is the correction for the cell's size, mostly for the ions' polarisation beyond it. The motion and its forces are only those within the cell. By the forces that set off that motion, the phonons' mean energy is 69 meV, and so the Huang–Rhys factor is 19. That makes the band 0.72 eV wide at half its height in the cold, and 0.77 eV at 300 K. The two states' parabolas cross 0.45 eV up, which is the classical barrier to capture without light. Any error in HSE06's gap passes into these energies.", "No run was made at a negative charge, since the search stops where PBEsol shows no level of the defect's own for more electrons, so such a state isn't ruled out."], "on_the_method": {"known_error": "This sort of defect wasn't checked systematically, but donors' levels deeper than 0.1 eV were 0.4 eV from measured ones on average, and anion vacancies' 0.6 eV; formation energies were 0.5 eV off for Schottky and Frenkel pairs, nearly all in halides, and a like calculation of neutral oxygen vacancies was 0.8 eV off."}}, "run_times": {"this_property": ["Our DFT code, HSE06 single point with band energies (15 atoms, 3×3×3 k-mesh, bands at 1 k-point): 12 s on 16 vCPUs (AMD EPYC).", "Our DFT code, r²SCAN single point with band energies (15 atoms, 5×5×5 k-mesh, bands at 4 k-points): 4 s on 4 vCPUs (AMD EPYC).", "Our DFT code, r²SCAN DFPT Γ-point phonons, permittivity and Born charges with their ground state (15 atoms, 4×4×4 k-mesh, further k-points of its own for the field's response): 16 s on 16 vCPUs (AMD EPYC).", "pydefect, finite-size charge corrections, 20 runs: 2 to 4 s each on 4 vCPUs (AMD EPYC), summing to 46 s.", "Its runs, timed or not, include those on the perfect crystal, and any on an element, but not those behind its hull of competing phases."]}}